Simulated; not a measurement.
{"formula": "LaOs2Si2", "space_group": "I4/mmm", "property": "plasma frequency and Fermi velocity", "method": {"name": "r²SCAN", "program": "The DFT code and BoltzTraP2 26.3.1", "known_error": "In our tests on 28 metals, its plasma frequencies missed the measured ones by 13% in the median and were mostly too high, most of all in the magnets Fe and FeSn, at 1.7 and 2.6 times the measured."}, "notes": ["BoltzTraP2 interpolated the bands from 210 irreducible k-points. The sums over the Fermi surface are at 300 K, without spin–orbit coupling. The plasma frequency is Drude's, unscreened. All electrons are taken to have one mean free path λ, which isn't calculated. Correlations that make electrons heavier are left out."], "structure": {"cell": {"a": 4.234, "c": 10.019}, "sites": [["La", "2a", 0, 0, 0], ["Os", "4d", 0, 0.5, 0.25], ["Si", "4e", 0, 0, 0.3612]], "relaxed_in": "r²SCAN", "starting_structure": "a calculated one from the Materials Project"}, "values": {"plasma_frequency_eV": 4.23, "rms_fermi_velocity_1e5_m_per_s": 5.49, "resistivity_times_mean_free_path_1e-16_ohm_m2": 16.2, "lowest_plasma_frequency_eV": 3.42, "highest_plasma_frequency_eV": 5.49, "resistivity_times_mean_free_path_along_best_axis_1e-16_ohm_m2": 9.98, "resistivity_times_mean_free_path_along_worst_axis_1e-16_ohm_m2": 23.5}, "ground_state": {"method": "r²SCAN", "program": "dft", "energy_above_hull_meV_per_atom": 0, "magnetic_order": "none"}, "notes_on_the_results": {"notes": ["The plasma frequency is 3.42 eV in the ab plane and 5.49 along c, with a root mean square of 4.23.", "The resistivity times λ is 23.5 × 10⁻¹⁶ Ω m² in the ab plane and 9.98 along c, with a harmonic mean of 16.2."]}, "run_times": {"this_property": ["r²SCAN single point with band energies, 3 runs (5 atoms, 512 k-points): from 8 s (bands at 89 k-points) to 13 s (bands at 320 k-points) on 4 vCPUs (AMD EPYC), summing to 30 s.", "BoltzTraP2, band interpolation and Boltzmann transport, 2 runs (5 atoms, 5 bands): 5 s (89 irreducible k-points) and 6 s (210 irreducible k-points) on 4 vCPUs (Intel Xeon).", "Together these used 2.7 vCPU-minutes."]}}